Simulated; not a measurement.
{"fragment": "SiH3OC(CH3)(CHC(CH3)(O))", "formula": "SiC5H10O2", "face": "Ni(111)", "about": "Part of a network of reactions for the thermal atomic layer deposition of Ni on itself. The slab was cut from the crystal at rev-vdW-DF2's lattice (a = 3.497 Å), and is 6.1 Å thick, with its lowest 50% of atoms held. It's a magnet in rev-vdW-DF2, with up to 0.7 μB on an atom, and the learned potentials that proposed its structures take no spin. In rev-vdW-DF2's tests of this slab with Cl, CO and an adatom, a finer k-mesh than the energies' moved an energy of adsorption by up to 0.01 eV (0.8%), a wider cell (where the site was the same) by 0.007 eV (0.4%), and more held layers by 0.01 eV (0.6%), where the percentages are of those energies' mean size. r²SCAN+rVV10 makes the clean slab a stronger magnet than rev-vdW-DF2 does (0.81 μB an atom against 0.65), and can stand apart on it: counted from CH₄ and H₂, it puts a C atom 0.48 eV higher, against at most 0.13 on the pure metals without spin.", "method": "Plane-wave PAW DFT. rev-vdW-DF2 made the structures and vibrations, from starts that learned potentials proposed, and r²SCAN+rVV10, optB88-vdW and RPBE are single points on those structures. optB88-vdW is close kin to rev-vdW-DF2, so their agreement shows little, and RPBE has no dispersion, so it binds large fragments too weakly. A star marks what is adsorbed. Each fragment is alone in its cell on a clean face, where a film that grows is crowded and rough. Energies are electronic, with no zero-point energy unless they say so. The slab is Ni64, with its lowest 32 atoms held, in a cell of 0.85 nm² by 27.5 Å, with a dipole correction. Its k-mesh is 2×2 shifted for structures and 3×3 shifted for energies, which are extrapolated from a Gaussian smearing of 0.2 eV. Each energy had a search for lower electronic states. rev-vdW-DF2's also tested for a magnet, and the other methods have spin only where it found one. Free molecules and solids were relaxed in rev-vdW-DF2 too, in cells and meshes of their own, and each method has one cutoff for them and the slab. Atoms count as bonded within 1.22 times the sum of their covalent radii plus 0.1 Å, and hollows of different stacking aren't told apart. Wavenumbers are with the slab held still, so by the reduced mass the stretch of a bond to one of its atoms is too low, by up to about half where that atom is much the lighter.", "search": "The learned potential PET-MAD relaxed 112 starts, which were made by bringing the free molecule down onto the face, so a form that lies behind a barrier isn't among them. It then tried 96 changes to the lowest. Another learned potential relaxed 144 more starts. DFT relaxed 5 of the proposed structures.", "known_errors": ["Against 9 binding energies of H, O and small molecules on Ru, Rh and Ir, derived from measurements, the mean absolute error was 0.33 eV (29% of the mean size) in rev-vdW-DF2, 0.49 (43%) in r²SCAN+rVV10, 0.33 (29%) in optB88-vdW and 0.29 (25%) in RPBE. In rev-vdW-DF2, all of them were too strong. RPBE's error is mostly that of NH₃ and two alkanes, which it binds too weakly or not at all. In rev-vdW-DF2, 7 differences between them of over 0.2 eV (0.61 on average) were 25% off, and 100% had the right sign. So rev-vdW-DF2 missed our pass mark (0.2 eV and 25%, with differences under 50% off and 85% right in sign). Trends between faces are barely tested. No measured case had a halogen, a precursor or a large ligand, or was on Mo or a compound.", "A random 75 early fragments were searched again, about three times as hard and from another seed. In rev-vdW-DF2 that found a state over 0.1 eV lower (3% of a mean formation energy) in 6 of them, by at most 0.8 eV. The larger ones among them had had about 50 to 65 starts on PET-MAD, where later ones have 112."], "first_starts_that_became_something_else_on_PET-MAD": {"SiHOC(CH3)(CHC(CH3)(O))* + 2 H*": 62, "SiH2OC(CH3)(CHC(CH3)(O))* + H*": 24, "SiOC(CH3)(CHC(CH3)(O))* + 3 H*": 10}, "adsorption_energy_eV": {"reaction": "SiH3OC(CH3)(CHC(CH3)(O))(g) → SiH3OC(CH3)(CHC(CH3)(O))*", "rev-vdW-DF2": -0.81, "r²SCAN+rVV10": -0.98, "optB88-vdW": -0.94, "RPBE": 0.1, "range": "1.08 eV, 153% of their mean size (0.17 eV without RPBE)", "signs": "differ, but only by RPBE's"}, "formation_energy_eV": {"reaction": "5 CH4(g) + 2 H2O(g) + SiH4(g) → SiH3OC(CH3)(CHC(CH3)(O))* + 9 H2(g)", "rev-vdW-DF2": 4.34, "r²SCAN+rVV10": 4.85, "optB88-vdW": 4.06, "RPBE": 6.31, "range": "2.25 eV, 46% of their mean size (0.79 eV without RPBE)", "signs": "agree"}, "desorption": {"about": "Whole, by detailed balance with an ideal gas, assuming that every collision sticks with no barrier, on 15 sites a nm². It may react sooner. The adsorbate's atoms vibrate harmonically on a rigid slab, with imaginary modes and those under 50 cm⁻¹ raised to that, which understates the entropy of what is loosely bound.", "°C": [200, 300, 400], "rev-vdW-DF2_zero_point_change_on_adsorbing_eV": -0.01, "free_energy_of_adsorption_at_10_Pa_eV": {"rev-vdW-DF2": [0.5, 0.77, 1.03], "r²SCAN+rVV10": [0.33, 0.59, 0.86], "optB88-vdW": [0.37, 0.64, 0.9]}, "log10_rate_constant_per_s": {"rev-vdW-DF2": [9.2, 10.6, 11.5], "r²SCAN+rVV10": [7.4, 9.0, 10.2], "optB88-vdW": [7.8, 9.4, 10.5], "range": [1.8, 1.6, 1.3]}, "unbound_at_this_structure_or_too_weakly_bound_for_a_rate_in": ["RPBE"]}, "in_rev-vdW-DF2": {"bonded": "O to 1 Ni", "bonds_to_the_slab_Å": {"O6–Ni(s)": [1.94]}, "own_bonds_Å": {"C1–C5": 1.5, "C5–O6": 1.26, "C5–C7": 1.44, "C7–C9": 1.37, "C9–C10": 1.49, "C9–O14": 1.35, "O14–Si15": 1.68, "Si15–H16": 1.49, "Si15–H17": 1.48, "Si15–H18": 1.49}, "bader_charge_e": -0.03, "bader_charges_e": {"C1": -0.01, "C5": 0.84, "O6": -1.12, "C7": -0.03, "C9": 0.55, "C10": 0.03, "O14": -1.35, "Si15": 2.79}, "work_function_eV": {"clean": 5.33, "with_it": 3.36}, "d_band_centre_of_the_bonded_atoms_when_clean_eV": -1.46, "moment_of_the_cell_μB": {"clean": 41.45, "with_it": 41.24}, "largest_move_of_a_slab_atom_Å": 0.17, "wavenumbers_cm-1": "26 34 42 50 71 96 99 105 148 149 175 183 220 268 358 413 474 522 576 594 688 706 743 783 881 926 930 933 976 988 989 994 1010 1180 1273 1320 1332 1371 1396 1400 1407 1413 1486 1577 2173 2179 2215 2872 2907 2925 2962 3028 3047 3078", "structure_Å": "C1 0.00 0.00 3.14; H2 0.17 0.94 2.57; H3 -0.38 0.24 4.14; H4 -0.78 -0.55 2.57; C5 1.26 -0.80 3.15; O6 1.82 -1.14 2.07; C7 1.82 -1.20 4.42; H8 1.27 -0.87 5.30; C9 2.96 -1.93 4.59; C10 3.84 -2.46 3.51; H11 4.70 -2.99 3.95; H12 3.29 -3.13 2.84; H13 4.21 -1.64 2.87; O14 3.40 -2.26 5.83; Si15 2.69 -1.88 7.31; H16 1.32 -2.46 7.39; H17 3.60 -2.50 8.30; H18 2.63 -0.40 7.48; Ni(s) 1.53 -0.94 0.17"}, "doubts": ["Some of these results are doubtful; see the notes after them."], "notes_on_the_results": {"doubts": ["In DFT 4 of its 5 starts didn't stay whole, and the lowest of those became SiHOC(CH3)(CHC(CH3)(O))* + 2 H*, so this minimum may be a high and short-lived one, whose energy is no guide to how strongly the face binds it."]}, "run_times": ["a search for a fragment's poses with the learned potential PET-MAD (82 atoms): 1,462 s on 16 vCPUs (AMD EPYC).", "relaxations with a learned potential, and not DFT (82 atoms): 43 s on one shared H100.", "rev-vdW-DF2 relaxation of a slab, 6 runs (64 to 82 atoms): 78 to 1,572 s each on 16 vCPUs (AMD EPYC, Intel Xeon).", "rev-vdW-DF2 single point on a slab, with a search for lower electronic states, 3 runs (64 to 82 atoms): 213 to 505 s each on 16 vCPUs (Intel Xeon).", "r²SCAN+rVV10 single point on a slab, with a search for lower electronic states, 2 runs (64 to 82 atoms): 792 to 1,161 s each on 16 vCPUs (Intel Xeon).", "optB88-vdW single point on a slab, with a search for lower electronic states, 2 runs (64 to 82 atoms): 229 to 243 s each on 16 vCPUs (AMD EPYC).", "RPBE single point on a slab, with a search for lower electronic states, 2 runs (64 to 82 atoms): 162 to 206 s each on 16 vCPUs (AMD EPYC).", "rev-vdW-DF2 force constants of an adsorbate by finite differences in the DFT code, 3 runs (82 atoms): 638 to 926 s each on 16 vCPUs (AMD EPYC)."]}